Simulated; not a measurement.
{"formula": "Sc2CoZn16", "space_group": "R3m", "property": "electric field gradients and quadrupole couplings", "method": {"name": "r²SCAN", "program": "dft", "known_error": "In our tests on 74 crystals, none a known magnet or with a U, 83 quadrupole couplings lay typically 10% from the measured ones, but small ones can be far off, and in four salts with nearly degenerate d orbitals Fe's Mössbauer splittings were mostly 1.6 to 3 times too large."}, "notes": ["The gradients are for atoms at rest. Vzz is the tensor's principal value of largest size. A coupling is the size of eQVzz/h, for the isotope's tabulated quadrupole moment Q (Stone, IAEA, INDC(NDS)-0833, 2021). A site's number counts its element's sites in the structure's order.", "The gradients are those of the magnetic state, whose order, uneven filling of the orbitals or slight distortion can give a site a gradient or an asymmetry that the structure's symmetry forbids. Where it makes a site's atoms differ, the largest is given. An NQR line leaves out the hyperfine field of that order, which would split it.", "The remaining notes are on the crystal's structure and ground state.", "r²SCAN puts the magnetic metals Cr, Fe and Co too low in energy beside many of their compounds, so one that has been made can seem unstable, most of all where that element is among its competing phases.", "r²SCAN can give a metal moments that are too large, or that the real one lacks, and can choose the wrong order."], "caution": "Some of these results are doubtful; see the notes after them.", "structure": {"cell": {"a": 8.705, "c": 12.808}, "sites": [["Sc", "3a", 0, 0, 0], ["Sc", "3a", 0, 0, 0.3409], ["Co", "3a", 0, 0, 0.5678], ["Zn", "3a", 0, 0, 0.7663], ["Zn", "9b", 0.1619, 0.8381, 0.4982], ["Zn", "9b", 0.1637, 0.8363, 0.1481], ["Zn", "9b", 0.1731, 0.8269, 0.8484], ["Zn", "18c", 0.0376, 0.3706, 0.3311]], "relaxed_in": "r²SCAN", "starting_structure": "a calculated one from the Alexandria database"}, "values": {"sites": {"Sc1": {"Vzz_1e21_V_per_m2": 0.06, "asymmetry": 0.0, "Vzz_axis": "along c (towards a neighbouring Zn)", "isotope": "45Sc", "quadrupole_coupling_size_MHz": 0.315, "highest_NQR_line_MHz": 0.067}, "Sc2": {"Vzz_1e21_V_per_m2": -0.69, "asymmetry": 0.0, "Vzz_axis": "along c (towards a neighbouring Co)", "isotope": "45Sc", "quadrupole_coupling_size_MHz": 3.66, "highest_NQR_line_MHz": 0.784}, "Co": {"Vzz_1e21_V_per_m2": 0.35, "asymmetry": 0.0, "isotope": "59Co", "quadrupole_coupling_size_MHz": 3.55, "highest_NQR_line_MHz": 0.761}, "Zn1": {"Vzz_1e21_V_per_m2": -3.93, "asymmetry": 0.0, "isotope": "67Zn", "quadrupole_coupling_size_MHz": 11.6, "highest_NQR_line_MHz": 3.48}, "Zn2": {"Vzz_1e21_V_per_m2": 0.77, "asymmetry": 0.78, "isotope": "67Zn", "quadrupole_coupling_size_MHz": 2.28, "highest_NQR_line_MHz": 0.627}, "Zn3": {"Vzz_1e21_V_per_m2": 2.61, "asymmetry": 0.42, "isotope": "67Zn", "quadrupole_coupling_size_MHz": 7.71, "highest_NQR_line_MHz": 2.24}, "Zn4": {"Vzz_1e21_V_per_m2": 2.02, "asymmetry": 0.9, "isotope": "67Zn", "quadrupole_coupling_size_MHz": 5.95, "highest_NQR_line_MHz": 1.6}, "Zn5": {"Vzz_1e21_V_per_m2": -2.49, "asymmetry": 0.53, "isotope": "67Zn", "quadrupole_coupling_size_MHz": 7.36, "highest_NQR_line_MHz": 2.1}}}, "ground_state": {"method": "r²SCAN", "program": "dft", "energy_above_hull_meV_per_atom": 26, "magnetic_order": "antiferromagnetic"}, "notes_on_the_results": {"notes": ["At Co, Zn1, Zn2, Zn3, Zn4 and Zn5, a coarser mesh of k-points may change the gradient by up to a quarter, or by 0.04 × 10²¹ V/m² where it is small.", "Where the asymmetry is near 1, Vzz's sign and axis say little."]}, "run_times": {"this_property": ["r²SCAN single point with electric field gradients, 2 runs (38 atoms, spin-polarised): 2.1 min (100 k-points) and 3.2 min (200 k-points) on 16 vCPUs (AMD EPYC)."]}}